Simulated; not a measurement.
{"material": "amorphous Si₃₆H₂₇B₂₁N₁₆ at 2.413 g/cm³", "nominal_atomic_percent": {"B": 21.0, "H": 27.0, "N": 16.0, "Si": 36.0}, "how_its_cells_were_made": "Learned potentials (NEPs) cooled 6 melts of about 123 atoms (starting temperature 2800 to 3200 K) at 6.6 to 98 K/ps, at the stated density. Of several coolings of each, the amorphous one of lowest energy was annealed by the learned potential PET-MAD. The amorphous ones were 6 from NEP89. VASP, in r²SCAN+rVV10 without spin, then relaxed each glass's atoms at 0 K. Springs hindered gas molecules from forming while it was hot. The density is an input. So fast a quench leaves far more dangling bonds than a real film has, and the composition may really crystallise or unmix.", "cell": "Number 4 of 6. One cell's values scatter about the glass's.", "atoms_in_the_cell": {"B": 26, "H": 33, "N": 19, "Si": 44}, "structure": {"method": "A learned potential's quench, last relaxed in r²SCAN+rVV10 by our DFT code.", "cubic_cell_side_angstrom": 10.772, "positions_angstrom": {"B": [[1.3, 8.29, 4.49], [10.09, 1.71, 0.36], [10.41, 8.01, 6.95], [6.63, 0.85, 3.05], [2.36, 8.43, 5.86], [6.38, 3.43, 4.72], [2.99, 8.78, 2.76], [2.53, 9.76, 0.5], [9.82, 7.17, 2.07], [8.11, 5.98, 6.87], [0.88, 1.91, 10.21], [3.87, 8.49, 9.44], [8.01, 9.08, 9.6], [9.33, 4.56, 4.33], [0.95, 1.07, 0.92], [4.42, 1.73, 3.17], [1.42, 8.21, 7.38], [0.03, 3.8, 3.56], [0.7, 8.97, 6.06], [6.15, 7.37, 4.63], [7.45, 4.95, 0.09], [9.02, 4.78, 6.08], [5.99, 2.45, 3.39], [9.26, 3.07, 3.16], [4.82, 6.33, 4.57], [10.38, 8.17, 5.06]], "H": [[1.21, 4.97, 0.98], [8.01, 9.3, 8.42], [0.09, 8.24, 9.58], [3.77, 6.73, 5.2], [6.33, 8.15, 7.38], [3.48, 8.37, 6.3], [3.92, 5.54, 10.3], [3.95, 1.66, 4.27], [9.47, 8.92, 0.86], [6.71, 4.59, 4.4], [8.07, 8.86, 6.01], [5.97, 9.68, 6.2], [9.92, 7.08, 4.88], [0.56, 10.16, 6.09], [2.41, 3.37, 2.13], [3.8, 8.38, 3.55], [3.12, 0.52, 0.06], [10.26, 6.84, 7.12], [4.27, 6.52, 1.61], [1.34, 1.71, 1.85], [5.64, 1.23, 5.73], [10.68, 6.63, 2.69], [1.49, 1.43, 3.71], [7.12, 6.54, 4.16], [1.68, 7.24, 0.48], [3.48, 6.15, 8.14], [8.21, 8.98, 3.55], [9.68, 8.72, 7.58], [2.41, 0.04, 4.09], [3.99, 8.29, 8.27], [4.07, 0.92, 2.37], [10.6, 4.94, 4.19], [8.97, 3.34, 8.48]], "N": [[2.77, 9.27, 9.92], [6.05, 5.97, 8.71], [8.49, 6.74, 2.03], [7.63, 3.61, 0.7], [4.85, 7.95, 10.33], [7.71, 0.71, 2.08], [8.29, 10.14, 10.51], [1.27, 10.38, 0.93], [6.4, 5.85, 0.54], [5.53, 10.58, 0.49], [10.14, 10.55, 3.04], [7.84, 7.77, 10.04], [2.4, 5.71, 3.17], [6.2, 10.45, 3.75], [3.45, 9.22, 1.52], [6.39, 8.43, 1.74], [1.6, 8.75, 3.14], [8.47, 5.33, 9.96], [10.24, 8.38, 1.31]], "Si": [[1.83, 9.71, 8.55], [9.41, 1.19, 2.3], [4.5, 0.91, 10.42], [6.73, 2.56, 10.29], [2.03, 6.44, 7.99], [0.42, 0.74, 8.67], [5.0, 4.57, 5.52], [9.1, 0.69, 9.63], [7.13, 0.38, 0.51], [5.16, 0.79, 8.18], [7.21, 7.66, 6.28], [5.36, 10.63, 5.26], [9.4, 9.76, 4.41], [10.09, 5.26, 10.6], [3.6, 2.56, 7.79], [6.63, 8.82, 3.4], [7.76, 6.44, 8.82], [4.13, 5.7, 2.84], [2.15, 6.4, 4.71], [8.22, 2.98, 5.26], [2.96, 3.48, 5.79], [1.17, 2.49, 4.67], [0.87, 4.68, 9.04], [7.45, 3.05, 8.16], [6.39, 4.94, 7.37], [10.25, 3.82, 7.3], [8.02, 5.57, 3.25], [0.04, 1.68, 6.58], [1.46, 4.5, 2.38], [0.3, 7.38, 10.76], [7.3, 7.28, 0.87], [5.19, 6.27, 10.13], [4.5, 3.17, 0.02], [7.56, 0.82, 7.79], [1.34, 5.05, 6.31], [2.41, 3.09, 9.73], [3.06, 0.39, 7.27], [9.46, 3.44, 1.1], [3.15, 10.22, 5.21], [0.48, 9.59, 2.18], [7.15, 3.68, 2.43], [5.03, 9.01, 0.89], [8.78, 0.79, 5.82], [4.62, 3.52, 2.25]]}}, "density": {"method": "It's an input.", "g_per_cm3": 2.41}, "pressure": {"method": "The static pressure at that density, in r²SCAN+rVV10 by our DFT code.", "known_error": "It was within 1.5 GPa of VASP's in 19 films. It depends on the quench, and isn't a prediction of a deposited film's stress.", "gpa": 7.8}, "thermal_conductivity": {"method": "Calculated by the harmonic theory of Allen and Feldman, in r²SCAN+rVV10 without spin, by our plane-wave PAW DFT code. That relaxed the cell's atoms again at its volume, to 0.003 eV/Å, and found its force constants by perturbation theory, at 500 eV and the k-point (¼, ¼, ¼). They were interpolated to 4×4×4 wavevectors. The long-ranged forces of the Born charges are left out in this cell, where the filled and empty levels at that k-point, which may be a defect's, lie within 0.5 eV, and the levels there are smeared by 0.05 eV. A mode's diffusivity sums its couplings to the others by the heat flux, and we gave that sum's delta function a Gaussian's standard deviation of 1.5 meV, which is four spacings of the lower half of the modes. The modes have Bose–Einstein statistics, and the structure is frozen at every temperature. Anharmonicity, the long free paths of sound waves, any electrons' heat and a film's interfaces are left out.", "known_error": "It failed its check, and can read far too low. For 17 films of silicon nitride, silicon and carbon at room temperature, it gave a median 0.7 of the measured value, and 0.4 to 1.0 for eight in ten. It told them apart no better than one constant does. Hydrogenated silicon came out at a third of the measured value, and a bulk diamond-like carbon at under a tenth. Three carbon films read 0.8 to 1.5 at room temperature, and 0.4 to 0.9 at 100 K.", "at_300_k_w_per_m_k": 0.802, "along_x_y_and_z_at_300_k_w_per_m_k": [0.822, 0.832, 0.75], "by_temperature_w_per_m_k": {"100 K": 0.402, "150 K": 0.566, "200 K": 0.676, "250 K": 0.75, "300 K": 0.802, "400 K": 0.865, "500 K": 0.9, "600 K": 0.922}}, "run_times": ["r²SCAN+rVV10 relaxation, perturbation theory and Allen–Feldman sums in our DFT code (122 atoms): 641 s on 16 vCPUs (AMD EPYC)."]}